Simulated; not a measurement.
{"formula": "C13H16AgClN2", "space_group": "P-1", "property": "band gap", "method": {"name": "HSE06, without phonons or spin–orbit coupling, but for the values that name the coupling", "program": "dft", "known_error": "In our tests on crystals of molecules or rare-gas atoms, HSE06's gap was 2 to 4.6 eV narrower than our G₀W₀'s and 3.8 narrower than one measured band gap, though 0.3 above one edge of absorption."}, "notes": ["Coordinates of k are in the reciprocal axes of the conventional cell."], "structure": {"cell": {"a": 7.978, "b": 9.169, "c": 10.015, "alpha": 83.38, "beta": 72.51, "gamma": 67.33}, "sites": [["Ag", "2i", 0.2437, 0.0909, 0.1026], ["C", "2i", 0.0033, 0.2854, 0.1861], ["C", "2i", 0.0099, 0.1301, 0.6479], ["C", "2i", 0.0229, 0.2691, 0.4298], ["C", "2i", 0.0746, 0.8, 0.4585], ["C", "2i", 0.1188, 0.6296, 0.0226], ["C", "2i", 0.2302, 0.5298, 0.6618], ["C", "2i", 0.1885, 0.1236, 0.643], ["C", "2i", 0.1992, 0.2723, 0.4242], ["C", "2i", 0.2701, 0.5022, 0.7868], ["C", "2i", 0.2653, 0.8003, 0.45], ["C", "2i", 0.2808, 0.0408, 0.7549], ["C", "2i", 0.2806, 0.195, 0.5303], ["C", "2i", 0.2941, 0.362, 0.313], ["N", "2i", 0.0626, 0.6592, 0.6802], ["N", "2i", 0.1257, 0.616, 0.8775], ["H", "2i", -0.0283, 0.6846, 0.0831], ["H", "2i", 0.0653, 0.9237, 0.2649], ["H", "2i", 0.1804, 0.5114, 0.0629], ["H", "2i", 0.1828, 0.0069, 0.8428], ["H", "2i", 0.2884, 0.8997, 0.3868], ["H", "2i", 0.1972, 0.4841, 0.3068], ["H", "2i", 0.3022, 0.4693, 0.5631], ["H", "2i", 0.1987, 0.7004, 1.0301], ["H", "2i", 0.2795, 0.8085, 0.5536], ["H", "2i", 0.4024, 0.933, 0.715], ["H", "2i", 0.3778, 0.6921, 0.4], ["H", "2i", 0.3423, 0.3095, 0.209], ["H", "2i", 0.3833, 0.411, 0.8206], ["H", "2i", 0.3359, 0.1141, 0.7947], ["H", "2i", 0.4189, 0.1929, 0.5265], ["H", "2i", 0.4182, 0.3649, 0.336], ["Cl", "2i", 0.4489, 0.8195, 0.0475]], "relaxed_in": "r²SCAN+rVV10", "starting_structure": "a measured one from the Crystallography Open Database"}, "values": {"band_gap_eV": 4.63, "gap_type": "indirect", "valence_top_at": "zone-boundary point k = (0.5, 0, 0.5)", "conduction_bottom_at": "zone-boundary point k = (0, 0, 0.5)", "least_direct_gap_eV": 4.67, "least_direct_gap_at": "zone-boundary point k = (0.5, 0, 0.5)", "band_gap_with_spin_orbit_eV": 4.62}, "ground_state": {"method": "r²SCAN+rVV10", "program": "dft", "energy_above_hull_meV_per_atom": 175, "band_gap_eV": 3.65, "magnetic_order": "none"}, "notes_on_the_results": {"notes": ["The gap with spin–orbit coupling is HSE06's, less the 0.01 eV that the coupling takes from the gap in r²SCAN on this structure."]}, "run_times": {"this_property": ["HSE06 single point with band energies (66 atoms, 12 k-points, bands at 9 k-points): 66 s on 32 vCPUs (Intel Xeon).", "r²SCAN single point, 2 runs (66 atoms): 11 s (18 k-points) and 25 s (75 k-points) on 16 vCPUs.", "r²SCAN single point with band energies, 2 runs (66 atoms, 18 k-points): 14 s (bands at 54 k-points) and 25 s (bands at 60 k-points) on 16 vCPUs (AMD EPYC).", "r²SCAN+SOC single point with band energies (66 atoms, 18 k-points, with a search for the band edges over many further k-points): 28 s on 16 vCPUs (AMD EPYC).", "Together these used 63 vCPU-minutes.", "Of these, the runs added for a study of the band edges with spin–orbit coupling (methods run: r²SCAN, r²SCAN+SOC) used 27 vCPU-minutes.", "A calculation may also rest on runs that weren't added for it."]}}